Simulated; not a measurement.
{"material": "amorphous Mg₀.₉Y₀.₁O₁.₀₅ on GaN", "family": "amorphous insulators on GaN and silicon carbide", "design": {"channel": "GaN", "host": "Mg", "guest": "Y", "share": 0.1, "nitrogen": 0}, "what": "one cell of amorphous Mg₀.₉Y₀.₁O₁.₀₅", "formula": "Mg56Y6O65", "method": "Quenched from the melt with the learned potential PET-MAD, which also gave the vibrations, and relaxed with its cell in r²SCAN (our DFT code). The gap with vibrations is from one snapshot, so its difference from the gap at rest is noisy. A gap is at Γ. It passes over one filled level for every 20 anions, and up to as many empty ones that are spread over fewer than ten atoms. The optical permittivity is from r²SCAN in VASP.", "check_against_measurements": {"summary": "Barriers for holes were compared with 18 photoemission values from three groups, mostly of simple oxides on GaN. A change of insulator within one group's values was 0.63 eV off, against 1.03 eV for predicting no change, but among the metal oxides alone it was hardly better than predicting no change. Barriers for electrons failed the same check (1.6 eV off, no better than no change), and oxynitrides, the interface's own dipole and the other properties are unchecked.", "properties": {"barrier for holes": {"bar": "missed, with an error in a change of 0.63 eV, where 0.5 was allowed and predicting no change gives 1.03", "least_change_taken_as_resolved": "0.65 eV"}}, "failed": {"barrier for electrons": "an error in a change of 1.63 eV, against a bar of 0.50 and 1.60 for predicting no change"}}, "known_limit": "Against 12 measured cases on GaN and SiC, ten of this method's conduction edges were within about 0.8 eV, as often high as low. MgO's was about 3 eV too low, and that of an oxide of Al and Ti 1.5 eV too high. So a change in the barrier for electrons between insulators was no better than predicting none.", "caveats": ["By our own rule, a cell is partly crystallised if its cations' strongest Bragg peak is over half a perfect crystal's. Glassy ones have 0.15 to 0.4 of it, and some lie between.", "The hybrid's gaps of these glasses can miss those of real films by about 2 eV either way. Silica's is 9.9 eV against a measured 8.9 (Afanas'ev and Stesmans, 2000), and MgO's barriers on GaN are 2.3 eV for holes and 0.1 for electrons, against a measured 1.2 and 2.8 (Supardan and colleagues, 2019)."], "quench_ps": 14.1, "partly_crystallised": false, "density_g_cm3": 3.217, "optical_permittivity_zz": 3.021, "gap_ev": {"r2scan": 3.531, "hse06": 4.475, "dielectric_dependent_pbe0": 5.964, "dielectric_dependent_pbe0_with_vibrations": 5.718}, "cations": {"Mg": {"anions_around": 4.554, "median_bond_angstrom": 2.02}, "Y": {"anions_around": 6.333, "median_bond_angstrom": 2.307}}, "largest_force_left_ev_angstrom": 0.039, "structure_from_learned_potential": {"lattice_angstrom": [[11.469, 0.0, 0.0], [0.0, 11.469, 0.0], [0.0, 0.0, 11.469]], "sites_fractional": [["O", 0.8195, 0.1455, 0.9397], ["Mg", 0.9699, 0.1387, 0.3309], ["O", 0.6448, 0.5193, 0.6388], ["Mg", 0.9446, 0.6588, 0.8349], ["O", 0.9357, 0.4204, 0.5593], ["O", 0.3659, 0.731, 0.6817], ["O", 0.1118, 0.703, 0.8155], ["Y", 0.244, 0.4245, 0.2988], ["Mg", 0.4509, 0.6039, 0.2914], ["Mg", 0.4862, 0.1584, 0.5507], ["O", 0.8702, 0.6542, 0.6758], ["O", 0.5684, 0.3283, 0.5092], ["O", 0.9289, 0.9426, 0.0816], ["O", 0.1337, 0.61, 0.5562], ["Mg", 0.6134, 0.3278, 0.3436], ["O", 0.168, 0.9271, 0.9789], ["Mg", 0.1941, 0.5858, 0.0848], ["O", 0.2719, 0.6133, 0.2455], ["Mg", 0.5502, 0.503, 0.483], ["Mg", 0.9591, 0.2565, 0.6347], ["Mg", 0.6087, 0.944, 0.6166], ["Mg", 0.5282, 0.3762, 0.1469], ["Mg", 0.8302, 0.9404, 0.2164], ["Mg", 0.1668, 0.071, 0.8767], ["Mg", 0.6, 0.8284, 0.4056], ["Mg", 0.5464, 0.3794, 0.686], ["O", 0.0166, 0.7379, 0.3839], ["Mg", 0.827, 0.4806, 0.689], ["Mg", 0.3797, 0.9518, 0.421], ["Mg", 0.8493, 0.7926, 0.4013], ["O", 0.6539, 0.087, 0.4827], ["O", 0.4097, 0.2646, 0.6686], ["O", 0.409, 0.4931, 0.7298], ["O", 0.4207, 0.858, 0.913], ["Mg", 0.9684, 0.6379, 0.5363], ["O", 0.3256, 0.1481, 0.8798], ["O", 0.1842, 0.4175, 0.1218], ["Y", 0.8468, 0.024, 0.5448], ["O", 0.7408, 0.8453, 0.5305], ["Mg", 0.4118, 0.1611, 0.2527], ["Mg", 0.8139, 0.9174, 0.9568], ["O", 0.6674, 0.828, 0.9878], ["O", 0.0628, 0.4981, 0.359], ["O", 0.2196, 0.3213, 0.4563], ["Mg", 0.8273, 0.3292, 0.9244], ["Mg", 0.1821, 0.6568, 0.4002], ["Mg", 0.0792, 0.3606, 0.7906], ["Mg", 0.8252, 0.3438, 0.1871], ["O", 0.1871, 0.4084, 0.6701], ["Mg", 0.3542, 0.9168, 0.6661], ["O", 0.9042, 0.8216, 0.856], ["O", 0.915, 0.3652, 0.7839], ["O", 0.3934, 0.1245, 0.4123], ["Mg", 0.5816, 0.9108, 0.854], ["O", 0.6853, 0.0024, 0.171], ["Mg", 0.6045, 0.4254, 0.9285], ["O", 0.7246, 0.9772, 0.7477], ["O", 0.4854, 0.0366, 0.6914], ["Mg", 0.8926, 0.546, 0.0601], ["Mg", 0.1823, 0.0298, 0.1347], ["O", 0.0306, 0.6547, 0.0949], ["Mg", 0.3671, 0.4873, 0.9011], ["Mg", 0.0521, 0.8574, 0.7732], ["Mg", 0.0783, 0.3337, 0.0317], ["O", 0.2256, 0.9987, 0.5129], ["O", 0.2006, 0.9428, 0.7518], ["Y", 0.3039, 0.267, 0.0408], ["O", 0.8179, 0.5697, 0.9111], ["Mg", 0.2554, 0.8075, 0.8844], ["O", 0.6423, 0.7549, 0.739], ["O", 0.2079, 0.3706, 0.8983], ["O", 0.5756, 0.4825, 0.2817], ["O", 0.8079, 0.1881, 0.6403], ["O", 0.7305, 0.7891, 0.2754], ["O", 0.557, 0.0716, 0.9328], ["Mg", 0.8815, 0.4581, 0.4003], ["O", 0.0056, 0.1411, 0.5061], ["O", 0.9265, 0.3807, 0.048], ["O", 0.481, 0.8726, 0.5309], ["Mg", 0.812, 0.8301, 0.7105], ["Mg", 0.1021, 0.4347, 0.5208], ["Y", 0.6673, 0.1516, 0.064], ["O", 0.5486, 0.5895, 0.9088], ["Mg", 0.7244, 0.2502, 0.5134], ["O", 0.6896, 0.3515, 0.0607], ["O", 0.5639, 0.6652, 0.432], ["O", 0.1098, 0.1647, 0.0262], ["O", 0.8443, 0.5265, 0.2256], ["Mg", 0.7094, 0.6115, 0.3006], ["Mg", 0.2187, 0.1543, 0.432], ["Mg", 0.4559, 0.7083, 0.9966], ["O", 0.2904, 0.7929, 0.4019], ["Mg", 0.1088, 0.0416, 0.6314], ["O", 0.9734, 0.92, 0.6358], ["Mg", 0.7372, 0.1431, 0.7867], ["Mg", 0.512, 0.6366, 0.7408], ["Mg", 0.9468, 0.1147, 0.0551], ["O", 0.7807, 0.3253, 0.3677], ["O", 0.4539, 0.3745, 0.9921], ["O", 0.1719, 0.867, 0.2039], ["Mg", 0.6122, 0.0602, 0.3163], ["Mg", 0.3959, 0.0153, 0.9751], ["Y", 0.11, 0.9129, 0.3787], ["O", 0.3002, 0.6368, 0.9571], ["Mg", 0.3331, 0.3915, 0.5702], ["O", 0.474, 0.7249, 0.1649], ["O", 0.5768, 0.2092, 0.2317], ["Mg", 0.406, 0.7178, 0.5129], ["Mg", 0.6027, 0.8489, 0.1594], ["O", 0.3747, 0.5279, 0.4581], ["Mg", 0.99, 0.6172, 0.2596], ["Mg", 0.2649, 0.2614, 0.7587], ["O", 0.3431, 0.0887, 0.1183], ["O", 0.9092, 0.9632, 0.365], ["Mg", 0.6938, 0.6846, 0.8956], ["Mg", 0.7102, 0.6706, 0.5808], ["O", 0.5033, 0.9264, 0.2973], ["O", 0.3777, 0.3218, 0.2162], ["Mg", 0.0586, 0.8295, 0.072], ["Mg", 0.3225, 0.7889, 0.2295], ["Mg", 0.4828, 0.166, 0.8049], ["O", 0.1042, 0.185, 0.7403], ["O", 0.6326, 0.2941, 0.8109], ["O", 0.1314, 0.0923, 0.293], ["Y", 0.2315, 0.5994, 0.7119], ["O", 0.8745, 0.1761, 0.1944], ["O", 0.816, 0.6184, 0.4439]]}, "structure_after_r2scan": {"lattice_angstrom": [[11.255, 0.098, 0.167], [0.098, 11.218, 0.115], [0.167, 0.115, 12.0]], "sites_fractional": [["O", 0.8153, 0.1096, 0.9367], ["Mg", 0.9675, 0.1457, 0.3374], ["O", 0.6429, 0.5224, 0.6364], ["Mg", 0.9487, 0.6272, 0.8278], ["O", 0.9326, 0.4013, 0.5537], ["O", 0.371, 0.7329, 0.6852], ["O", 0.1225, 0.6756, 0.8046], ["Y", 0.2184, 0.3974, 0.2818], ["Mg", 0.4525, 0.6136, 0.2762], ["Mg", 0.4969, 0.1528, 0.5494], ["O", 0.8691, 0.653, 0.6743], ["O", 0.5668, 0.3333, 0.5069], ["O", 0.9513, 0.9515, 0.0802], ["O", 0.1349, 0.6198, 0.5478], ["Mg", 0.6068, 0.3244, 0.3439], ["O", 0.1934, 0.922, 0.9817], ["Mg", 0.2043, 0.5936, 0.1139], ["O", 0.2823, 0.5801, 0.2641], ["Mg", 0.5456, 0.5085, 0.4948], ["Mg", 0.977, 0.2418, 0.6101], ["Mg", 0.6046, 0.9107, 0.6316], ["Mg", 0.5193, 0.3713, 0.1453], ["Mg", 0.8521, 0.9878, 0.2083], ["Mg", 0.1607, 0.0615, 0.8748], ["Mg", 0.5926, 0.8283, 0.399], ["Mg", 0.5309, 0.3825, 0.687], ["O", 0.0152, 0.7493, 0.3855], ["Mg", 0.8276, 0.478, 0.6668], ["Mg", 0.3802, 0.9584, 0.4354], ["Mg", 0.8395, 0.8006, 0.3892], ["O", 0.665, 0.1015, 0.4676], ["O", 0.4047, 0.2586, 0.6628], ["O", 0.415, 0.49, 0.776], ["O", 0.427, 0.8418, 0.9035], ["Mg", 0.9836, 0.703, 0.552], ["O", 0.3178, 0.1429, 0.8755], ["O", 0.182, 0.419, 0.1061], ["Y", 0.8341, 0.0191, 0.547], ["O", 0.7344, 0.842, 0.5223], ["Mg", 0.4137, 0.1383, 0.255], ["Mg", 0.8374, 0.9221, 0.9598], ["O", 0.6829, 0.8394, 0.9864], ["O", 0.0582, 0.4994, 0.3585], ["O", 0.2043, 0.3216, 0.4507], ["Mg", 0.8141, 0.4104, 0.9395], ["Mg", 0.1875, 0.6541, 0.3916], ["Mg", 0.0653, 0.3612, 0.7768], ["Mg", 0.8224, 0.3418, 0.1926], ["O", 0.1822, 0.3977, 0.6589], ["Mg", 0.351, 0.9126, 0.6694], ["O", 0.9108, 0.8128, 0.8521], ["O", 0.911, 0.4253, 0.8001], ["O", 0.3923, 0.1359, 0.4206], ["Mg", 0.5851, 0.908, 0.8606], ["O", 0.6923, 0.0051, 0.1655], ["Mg", 0.5666, 0.4182, 0.9128], ["O", 0.7374, 0.9844, 0.72], ["O", 0.4856, 0.0264, 0.6883], ["Mg", 0.9135, 0.5563, 0.0834], ["Mg", 0.173, 0.0369, 0.1375], ["O", 0.0422, 0.6636, 0.1243], ["Mg", 0.3216, 0.4841, 0.9196], ["Mg", 0.0565, 0.8308, 0.7617], ["Mg", 0.0775, 0.3446, 0.0119], ["O", 0.2279, 0.9913, 0.5184], ["O", 0.1911, 0.9362, 0.7537], ["Y", 0.3002, 0.2502, 0.0404], ["O", 0.8342, 0.5863, 0.9483], ["Mg", 0.2595, 0.7868, 0.884], ["O", 0.6442, 0.7669, 0.7452], ["O", 0.191, 0.369, 0.8854], ["O", 0.569, 0.4779, 0.2695], ["O", 0.815, 0.197, 0.6367], ["O", 0.7197, 0.7843, 0.277], ["O", 0.5435, 0.0644, 0.9299], ["Mg", 0.8841, 0.4604, 0.4031], ["O", 0.0138, 0.1193, 0.5026], ["O", 0.9225, 0.3783, 0.0566], ["O", 0.4831, 0.8676, 0.5284], ["Mg", 0.8171, 0.826, 0.7192], ["Mg", 0.0971, 0.4492, 0.5176], ["Y", 0.6554, 0.148, 0.0461], ["O", 0.567, 0.5962, 0.9167], ["Mg", 0.731, 0.2628, 0.5123], ["O", 0.6753, 0.351, 0.0376], ["O", 0.5485, 0.6599, 0.4127], ["O", 0.1099, 0.1672, 0.0227], ["O", 0.8446, 0.5264, 0.2324], ["Mg", 0.7026, 0.6069, 0.3052], ["Mg", 0.2138, 0.1522, 0.4382], ["Mg", 0.458, 0.7021, 0.0038], ["O", 0.2979, 0.794, 0.3927], ["Mg", 0.1063, 0.0261, 0.6317], ["O", 0.9784, 0.8818, 0.6185], ["Mg", 0.7467, 0.1485, 0.7826], ["Mg", 0.5126, 0.6441, 0.7614], ["Mg", 0.9423, 0.1325, 0.0466], ["O", 0.7844, 0.3244, 0.3643], ["O", 0.4313, 0.3807, 0.0031], ["O", 0.1798, 0.8772, 0.2108], ["Mg", 0.6291, 0.066, 0.3089], ["Mg", 0.3771, 0.9946, 0.9705], ["Y", 0.1116, 0.9185, 0.3798], ["O", 0.2968, 0.6414, 0.9837], ["Mg", 0.327, 0.3627, 0.5509], ["O", 0.477, 0.743, 0.1607], ["O", 0.5806, 0.2121, 0.2256], ["Mg", 0.4028, 0.7142, 0.5139], ["Mg", 0.6263, 0.8462, 0.1486], ["O", 0.3758, 0.5302, 0.5296], ["Mg", 0.9798, 0.6276, 0.2765], ["Mg", 0.2606, 0.262, 0.759], ["O", 0.3465, 0.069, 0.1183], ["O", 0.9023, 0.9716, 0.362], ["Mg", 0.7077, 0.6914, 0.908], ["Mg", 0.7191, 0.6718, 0.5796], ["O", 0.4916, 0.949, 0.3006], ["O", 0.3635, 0.2979, 0.21], ["Mg", 0.0796, 0.8314, 0.0829], ["Mg", 0.3553, 0.8504, 0.2317], ["Mg", 0.479, 0.154, 0.7981], ["O", 0.0905, 0.1803, 0.7345], ["O", 0.6138, 0.2837, 0.8022], ["O", 0.1361, 0.1063, 0.2953], ["Y", 0.2507, 0.5818, 0.6884], ["O", 0.8814, 0.169, 0.1969], ["O", 0.8123, 0.6194, 0.4422]]}, "run_times": ["r²SCAN and HSE06 on the channel's crystal in our DFT code (4 atoms): 11 s on 16 vCPUs (Intel Xeon).", "melt, quench and vibrations of the glass with PET-MAD, 6 runs (127 atoms): 1,212 to 2,663 s each on 4 vCPUs (AMD EPYC, Intel Xeon).", "r²SCAN relaxation of the glass in our DFT code, 6 runs (127 atoms): 217 to 821 s each on 16 vCPUs (Intel Xeon).", "levels of the glass in our DFT code, once with HSE06 and twice with dielectric-dependent PBE0, 6 runs (127 atoms): 315 to 1,377 s each on 16 vCPUs (AMD EPYC, Intel Xeon).", "melt and quench of the insulator on the channel with PET-MAD, 10 runs (310 atoms): 1,360 to 2,900 s each on 16 vCPUs (AMD EPYC, Intel Xeon).", "r²SCAN relaxation of the stack in our DFT code, 10 runs (400 atoms): 349 to 576 s each on 16 vCPUs (AMD EPYC, Intel Xeon)."]}